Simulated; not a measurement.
{"formula": "Nb2Ru3Ge2", "space_group": "R3m", "property": "relaxed structure and formation energy", "method": {"name": "r²SCAN", "program": "dft", "known_error": "On alloys and other crystals with few anions or none in our tests, it missed measured formation enthalpies by 0.05 eV per atom and volumes by 1.5% on average. Its competing phases and elements may have used one too. Put on one zero, their energies agreed within 0.13 meV per atom in nine of ten, but about one magnetic run in fifty ended in another state."}, "notes": ["A learned potential took the relaxation's first steps, and DFT finished it. No distortion of lower symmetry was looked for, except any that an order of spins or orbitals brings, so the crystal may be unstable against one.", "The hull is built from a list of measured and predicted phases of these elements, in the same method. Most of those were relaxed by a learned potential and then loosely by DFT, which in a few left the potential's cell as it was.", "In our tests the cohesive energies of 22 transition metals missed by 0.4 eV per atom on average, and a compound carries its elements' errors in proportion.", "A label such as Nb1 counts that element's sites, in the structure's order.", "The formation energy is relative to bcc Nb, hcp Ru and diamond Ge.", "Our list of phases has no other structure of this formula, so none was compared.", "In an intermetallic compound, boride, carbide or silicide of a transition metal, the gap in r²SCAN can be too wide as well as too narrow."], "caution": "Some of these results are doubtful; see the notes after them.", "values": {"formation_energy_eV_per_atom": -0.464, "energy_above_hull_meV_per_atom": 0, "cohesive_energy_eV_per_atom": 6.11, "band_gap_eV": 0.27, "gap_is_direct": false, "least_direct_gap_eV": 0.89, "density_g_per_cm3": 9.49, "volume_Å3_per_atom": 15.85, "magnetic_order": "none", "dimensions_of_bonding": 3, "is_polar": true, "nearest_neighbours_Å": {"Nb–Ru": 2.56, "Ru–Ge": 2.56}, "neighbours": {"Nb1": "5 Ru (1 at 2.56, 3 at 2.67 and 1 at 2.69 Å) and 6 Ge (3 at 2.92 and 3 at 2.99 Å)", "Nb2": "7 Ru (3 at 2.58, 3 at 2.67 and 1 at 2.69 Å) and 3 Ge at 3.01 Å", "Ru1": "4 Nb (1 at 2.56 and 3 at 2.58 Å), 4 Ge (3 at 2.67 and 1 at 2.72 Å) and 3 Ru at 3.02 Å", "Ru2": "4 Ge (1 at 2.56 and 3 at 2.57 Å), 4 Nb (3 at 2.67 and 1 at 2.69 Å) and 3 Ru at 2.99 Å", "Ru3": "4 Ge (3 at 2.67 and 1 at 2.72 Å), 4 Nb (3 at 2.67 and 1 at 2.69 Å) and 6 Ru (3 at 2.99 and 3 at 3.02 Å)", "Ge1": "7 Ru (3 at 2.57, 3 at 2.67 and 1 at 2.72 Å) and 3 Nb at 2.99 Å", "Ge2": "5 Ru (1 at 2.56, 3 at 2.67 and 1 at 2.72 Å) and 6 Nb (3 at 2.92 and 3 at 3.01 Å)"}, "lowest_mixture_of_other_formulas": [{"formula": "NbRuGe", "space_group": "Ima2", "share_of_atoms": 0.623, "formation_energy_eV_per_atom": -0.472, "structure_is_by_analogy": true}, {"formula": "Nb2Ru5Ge", "space_group": "Pbam", "share_of_atoms": 0.312, "formation_energy_eV_per_atom": -0.347, "structure_is_from": "Alexandria"}, {"formula": "Ru2Ge3", "space_group": "Pbcn", "share_of_atoms": 0.065, "formation_energy_eV_per_atom": -0.326, "structure_is_from": "the Materials Project"}], "energy_above_that_mixture_meV_per_atom": -41}, "structure": {"cell": {"a": 4.29, "c": 20.887}, "sites": [["Nb", "3a", 0, 0, 0], ["Nb", "3a", 0, 0, 0.4899], ["Ru", "3a", 0, 0, 0.1223], ["Ru", "3a", 0, 0, 0.6185], ["Ru", "3a", 0, 0, 0.8713], ["Ge", "3a", 0, 0, 0.2527], ["Ge", "3a", 0, 0, 0.7411]], "relaxed_in": "r²SCAN", "before_relaxation": {"source": "a calculated one from the Open Quantum Materials Database", "space_group": "R3m", "cell": {"a": 4.321, "c": 21.055}, "sites": [["Nb", "3a", 0, 0, 0], ["Nb", "3a", 0, 0, 0.4896], ["Ru", "3a", 0, 0, 0.1223], ["Ru", "3a", 0, 0, 0.6184], ["Ru", "3a", 0, 0, 0.8713], ["Ge", "3a", 0, 0, 0.2523], ["Ge", "3a", 0, 0, 0.7409]]}}, "notes_on_the_results": {"notes": ["With a gap as narrow as this crystal's, r²SCAN can put the wrong valley lowest, as it does in Ge.", "The relaxed crystal is itself among the listed phases, one from OQMD.", "No moments survive from a start with parallel spins.", "The band gap is indirect, from Γ to the zone-boundary point k = (0, 0.5, 1). The least direct gap lies at the zone-boundary point k = (0, 0.5, 1). Here k is in the reciprocal axes of the conventional cell."]}, "run_times": {"relaxation_and_ground_state": ["The learned potential PET-MAD, first guess at the structure, which DFT may not use (7 atoms): 16 s on 4 vCPUs (AMD EPYC).", "r²SCAN single point, 2 runs (7 atoms): 5 s (392 k-points) and 9 s (108 k-points, spin-polarised) on 4 vCPUs.", "r²SCAN relaxation (7 atoms, 196 k-points, 6 steps): 34 s on 4 vCPUs (AMD EPYC 7R43).", "r²SCAN single point with band energies, 4 runs (7 atoms, 196 k-points): from 6 s (bands at 12 k-points) to 21 s (bands at 150 k-points) on 4 vCPUs, summing to 47 s.", "Together these used 7.4 vCPU-minutes."]}}